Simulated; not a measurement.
{"what": "Modifying a surface, as before an etch: added HCl, on bare α-quartz SiO₂(0001), closed by siloxane bridges", "coverage": "10 HCl molecules in the cell, which is 7.0 per nm², or 10/7 for each (1×1) cell of the unreconstructed face", "series": "The coverage changes, through 1, 2, 4, 5, 7 and 10 in the cell.", "method": "Plane-wave PAW DFT in our DFT code, with a smooth cutoff centred on 570 eV, a Γ-centred 2×2 mesh, a dipole correction, and Gaussian smearing of 0.02 eV, extrapolated to zero. Slabs and gases were relaxed in r²SCAN+rVV10. RPBE, rev-vdW-DF2 and HSE06 are single points on the r²SCAN+rVV10 structures and lattice, and of those only rev-vdW-DF2 has dispersion. The cell keeps the untreated lattice, so a modified layer can be strained. Energies have no zero-point, thermal or spin–orbit terms, and none is a barrier. Each slab's energy had a search for lower electronic states, spin-polarised ones included (a lighter one in HSE06). Each gas is the lowest of a few shapes, in each functional's own lowest spin, which needn't be the measured ground state.", "starting_surface": "H₁₄O₇₇Si₃₅, over 143.6 Å². The slab was cut from the bulk crystal, with five planes of Si. Its lowest layers are held at the bulk's places, and their cut bonds are capped with OH. Its top was annealed with the learned potential PET-MAD-S 1.6, and r²SCAN+rVV10 then chose among several forms. Its highest filled level lies at its back.", "search": "Basin hopping with short anneals, on the learned potentials PET-MAD-XS and PET-MAD-S (1.6), which have no spin, tried 9,074 structures, with the added atoms on the surface, in its bonds and beneath it. From the lowest, 200 more were tried on another learned potential. The lowest structures with other added elements and at a lower coverage (with whole molecules added) were also tried here, first on a learned potential. The surface's own atoms could move, but none was added or lost. A structure didn't count if a molecule had come off (but for a hydride that hydrogen bonds hold), if two like added atoms had bonded, if one lay among the held atoms, or if it stood over 6 Å above the starting top. DFT calculated 23 of them and relaxed 9, with PET-MAD-S choosing the optimiser's steps. The lowest in this cell needn't be the real surface's form, nor one that it can reach.", "known_errors": "This surface's values haven't been checked against measurements. On elemental metals, r²SCAN+rVV10 overbound 14 measured adatoms by a mean 12% of their bonds (0.41 eV), and RPBE erred by 5%. Against nine measured enthalpies of reactions among main-group gases, the bare electronic energies were off by a mean 2% (0.16 eV) in r²SCAN+rVV10, 8% in RPBE, 5% in rev-vdW-DF2 and 2% in HSE06. Against four of tungsten's fluorides, which also lack spin–orbit coupling, r²SCAN+rVV10 overbound by a mean 7% (0.9 eV). Removal energies haven't been checked against measurements, and aren't etch rates. They can jump by several eV between coverages, with how well the hole heals. Of about 1,600 whose remaining atoms another calculation also reached, a fifth were over 10% lower with the rest in its lowest known form. RPBE's removal energies can be far below the others'. In one test each on Si, TiN and HfO₂, relaxing the slabs in RPBE at its own volume raised them by 1, 5 and 19% (up to 0.65 eV), which closed under a fifth of that difference. A second search, twice as hard and from another seed, ended over 0.05 eV a cell above or below the first in 3 of 78 plain overlayers, and in 33 of 76 rebuilt layers. Those 33 differed by a median 3% of the mean reaction energy (0.04 eV), and four by over 10%. On the same structures and one k-point, VASP differed from our DFT code by a mean 0.7% in both 173 reaction energies (0.01 eV) and 100 removal energies (0.03 eV). Lower structures can still have been missed. A rebuilt layer's shift of levels depends on the structure that its search ended in, which all the methods share. In 76 such layers a second search moved it by a mean 22% (0.24 eV) in r²SCAN+rVV10, and by up to 2 eV, with a change of sign. It moved 78 plain overlayers' shifts by a mean 4%, and seven of those by 0.05 to 0.5 eV.", "lowest_structure_in_r²SCAN+rVV10": "Back bonds broken in the cell: 20. Added atoms that lie beneath a neighbour, other than H on N, O or a halogen: 0. Atoms other than H, N, O, S and halogens that lie over 1.2 Å from the starting places that they best match: 14 Si (up to 2.8 Å). With so many moved, another matching of the atoms could give far fewer broken and new bonds. Still whole: 3 of the 10 HCl. New bonds among the surface's own atoms: 13 Si–O.", "reaction_energies_eV (negative is downhill)": [{"reaction": "HCl(g) → HCl(surface, split or whole)", "mean_from_the_starting_surface": {"r²SCAN+rVV10": -0.63, "RPBE": -0.28, "rev-vdW-DF2": -0.6, "HSE06": -0.39}, "methods_on_its_sign": "they agree", "mean_from_7_to_10_in_the_cell": {"r²SCAN+rVV10": -0.22, "RPBE": 0.07, "rev-vdW-DF2": -0.2, "HSE06": -0.06}}], "taking_off_an_atom": {"about": "The energy to take one atom of the surface into the gas, alone or with ligands from within 5 Å. PET-MAD-S ranked up to 12 unlike atoms that have enough within that reach, mostly with only their own and the nearest others, and DFT relaxed what the easiest of those left behind. That had no further search, so each value is an upper bound on its reaction's energy in this cell. A lone atom was taken from a modified site. Bonds and moves are net changes, since a like atom can drop into the hole. Only these products were tried.", "from_this_surface": [{"leaves_as": "SiCl₄(g)", "its_unpaired_electrons_in_r²SCAN+rVV10": 0, "energy_eV": {"r²SCAN+rVV10": 2.71, "RPBE": 1.25, "rev-vdW-DF2": 2.35, "HSE06": 1.99}, "methods_on_the_sign": "they agree", "bonds_cut": {"Si–O": 3, "Si–Cl": 2, "Cl–H": 3}, "net_bonds_gained_by_the_rest": {"O–H": 2, "Si–O": 2, "Cl–H": 1, "Si–Cl": -1}, "its_ligands": "It had 1 of its 4 ligands, but by the net change it left 1 of those behind, and took 4 from other atoms.", "atoms_tried": 4, "largest_move_of_the_rest_Å": 6.19}, {"leaves_as": "H₂O(g)", "its_unpaired_electrons_in_r²SCAN+rVV10": 0, "energy_eV": {"r²SCAN+rVV10": 0.85, "RPBE": 0.64, "rev-vdW-DF2": 0.81, "HSE06": 0.71}, "methods_on_the_sign": "they agree", "bonds_cut": {"Si–O": 1, "Cl–H": 1}, "net_bonds_gained_by_the_rest": {"Si–Cl": 1}, "its_ligands": "It had 1 of its 2 ligands, and took 1 from other atoms.", "atoms_tried": 12, "largest_move_of_the_rest_Å": 3.1}]}, "the_modified_layer": {"about": "All in r²SCAN+rVV10, as means over each group. For the surface's own atoms, two numbers are the values before and after the modification. Bonds are judged by distance. A back bond joins two of the starting surface's atoms, other than H and terminal groups, and counts as broken once it's 25% longer or another atom has gone into it. ICOHP (more negative for a stronger covalent bond, and not a bond energy) and the bond order ICOBI come from our DFT code's own, still provisional projection, and compare only between bonds of the same elements. Bader's charges are left out where their basins are in doubt. Löwdin's depend on the projection, and show only trends.", "added_atoms": [{"atoms": "7 Cl, bonded to 1 Si", "height_over_those_Å": 1.73, "Bader_charge_e": -0.78, "Löwdin_charge_e": -0.24, "Cl–Si": {"length_Å": 2.059, "ICOHP_eV": -7.62, "ICOBI": 0.84}}, {"atoms": "3 Cl, bonded to 1 H", "height_over_those_Å": 0.43, "Bader_charge_e": -0.35, "Löwdin_charge_e": -0.18, "Cl–H": {"length_Å": 1.299, "ICOHP_eV": -7.68, "ICOBI": 0.87}}, {"atoms": "7 H, bonded to 1 O", "height_over_those_Å": 0.67, "Bader_charge_e": 0.63, "Löwdin_charge_e": 0.4, "H–O": {"length_Å": 0.966, "ICOHP_eV": -9.11, "ICOBI": 0.75}}, {"atoms": "3 H, bonded to 1 Cl", "height_over_those_Å": -0.43, "Bader_charge_e": 0.35, "Löwdin_charge_e": 0.25, "H–Cl": {"length_Å": 1.299, "ICOHP_eV": -7.68, "ICOBI": 0.87}}], "lowest_and_highest_added_atom_over_the_starting_top_Å": [1.1, 4.73], "mean_distance_to_the_nearest_like_added_atom_Å": {"H": 3.54, "Cl": 3.77}, "the_surface's_atoms": [{"atoms": "7 O, bonded to 1 H of the added atoms", "rise_Å": 0.73, "Bader_charge_e": [-1.67, -1.47], "change_of_Löwdin_charge_e": 0.05, "back_bonds_an_atom": {"before": 2.0, "kept": 1.0, "broken": 1.0}, "kept_back_bonds": {"to": "Si", "length_Å": [1.61, 1.607], "ICOHP_eV": [-9.03, -9.15], "ICOBI": [0.75, 0.815]}}, {"atoms": "7 Si, bonded to 1 Cl of the added atoms", "rise_Å": 0.94, "Bader_charge_e": [3.35, 3.29], "change_of_Löwdin_charge_e": -0.15, "back_bonds_an_atom": {"before": 4.0, "kept": 2.3, "broken": 1.7, "new": {"O": 0.7}}, "kept_back_bonds": {"to": "O", "length_Å": [1.606, 1.608], "ICOHP_eV": [-9.14, -9.04], "ICOBI": [0.759, 0.789]}}], "broken_back_bonds_in_the_cell": 20, "held_by_hydrogen_bonds_alone": {"HCl": 3}}, "levels_eV": {"about": "The edges are the highest filled and lowest empty levels on the mesh, from the vacuum over the top face. The whole slab's are often states of its untreated back, so the upper half's take only levels with a third or more of their weight above about the starting slab's middle, and can jump by 1 eV or more as a level crosses that share. They are a thin slab's, which may be surface states, and aren't the bulk's ionisation energy or electron affinity.", "edges": {"r²SCAN+rVV10": {"before": {"whole_slab": [-8.75, -2.26], "upper_half": [-8.84, -1.56]}, "after": {"whole_slab": [-8.22, -1.81], "upper_half": [-8.22, -1.81]}}, "HSE06": {"before": {"whole_slab": [-9.69, -1.99], "upper_half": [-9.74, -1.36]}, "after": {"whole_slab": [-8.95, -1.53], "upper_half": [-8.95, -1.53]}}}, "rise_of_the_vacuum_level_over_the_held_atoms'_potential": {"r²SCAN+rVV10": -0.43, "RPBE": -0.36, "rev-vdW-DF2": -0.45, "HSE06": -0.46}}, "other_structures": {"others_that_r²SCAN+rVV10_relaxed_to_within_0.01_to_0.2_eV_a_cell": 5, "some_with_other_sites_or_bonds (which needn't be the next lowest)": [{"r²SCAN+rVV10_energy_above_this_one_eV_a_cell": 0.02, "added_atoms": "7 Cl bonded to 1 Si; 7 H bonded to 1 O; 3 Cl bonded to 1 H; 3 H bonded to 1 Cl. Broken bonds of the surface's own: 14. New ones: 7."}]}, "structure": {"about": "Relaxed in r²SCAN+rVV10, in Cartesian Å, and without its 63 deepest atoms.", "cell": [[12.878, 0.0, 0.0], [-6.439, 11.153, 0.0], [0.0, 0.0, 27.0]], "added": ["Cl 2.45 8.92 14.66", "H 3.60 9.50 14.46", "H 1.28 10.82 14.29", "Cl 5.57 10.50 14.12", "Cl 7.06 0.77 14.08", "H 5.56 10.50 12.83", "Cl 0.90 4.48 12.01", "Cl -4.58 10.86 12.01", "Cl 9.15 6.09 12.00", "Cl -0.15 9.17 11.97", "Cl 5.39 2.98 11.95", "Cl 9.89 1.43 11.94", "Cl 4.44 7.65 11.93", "H 6.89 0.52 11.59", "H 2.07 1.81 11.29", "H 1.11 6.59 11.26", "H -3.51 8.17 11.25", "H 10.31 3.43 11.25", "H 5.71 4.97 11.21", "H 4.48 9.68 11.03"], "others": ["O 5.06 10.43 10.79", "O 6.86 0.76 10.65", "O 6.10 5.60 10.58", "O -2.19 4.01 10.58", "O 2.37 2.36 10.56", "O 1.42 7.13 10.53", "O -3.20 8.72 10.52", "Si 10.83 0.65 10.27", "Si 6.27 2.20 10.25", "Si 1.70 3.78 10.24", "Si 0.74 8.56 10.24", "Si -2.91 5.41 10.24", "Si 5.36 6.97 10.22", "Si -3.84 10.16 10.22", "O -0.86 1.58 9.75", "O 1.91 9.55 9.74", "O 6.49 8.00 9.73", "O 7.43 3.18 9.72", "O 2.85 4.76 9.70", "O -1.76 6.39 9.70", "O -2.68 11.12 9.68", "O 0.53 3.71 9.12", "O -5.02 10.13 9.11", "O 8.81 5.31 9.11", "O 9.73 0.50 9.10", "O 5.16 2.10 9.08", "O 4.23 6.88 9.07", "O -0.37 8.51 9.06", "Si -0.45 2.58 8.53", "Si 7.83 4.18 8.52", "Si 2.28 10.53 8.51", "Si 6.90 8.98 8.51", "Si 3.22 5.76 8.49", "Si 4.15 0.98 8.49", "Si -1.37 7.38 8.48", "O 5.59 9.66 7.86", "O 7.44 0.09 7.85", "O -1.73 3.26 7.84", "O 6.54 4.87 7.84", "O 2.87 1.70 7.83", "O 1.94 6.46 7.82", "O -2.66 8.07 7.81", "O 0.30 1.72 7.38", "O 8.57 3.33 7.36", "O 7.65 8.13 7.35", "O 3.03 9.69 7.34", "O 3.97 4.91 7.33", "O -0.63 6.52 7.33", "O 4.88 0.14 7.31", "Si 1.74 1.48 6.70", "Si 10.02 3.07 6.70", "Si 4.48 9.44 6.70", "Si 5.42 4.66 6.69", "Si -0.10 11.04 6.69", "Si -3.79 7.85 6.68", "Si 0.82 6.26 6.68", "O -4.66 11.13 6.10", "O 4.54 7.95 6.09", "O -0.06 9.54 6.09", "O 5.46 3.16 6.09", "O 10.05 1.58 6.09", "O 0.85 4.76 6.09", "O 9.12 6.35 6.09"]}, "run_times": ["r²SCAN+rVV10 relaxation of the starting surface in our DFT code, with other functionals' single points (126 atoms): 661 s on 16 vCPUs (AMD EPYC).", "r²SCAN+rVV10 relaxations of a gas in our DFT code, with other functionals' single points, 3 runs (2 to 5 atoms): 71 to 800 s each on 8 vCPUs (AMD EPYC).", "relaxations with the treatment undone, on the learned potential PET-MAD-S (1.6): 42 s on 16 vCPUs (Intel Xeon 6975P-C).", "HSE06 single points in our DFT code, from r²SCAN+rVV10's states (126 atoms): 1,270 s on 32 vCPUs (Intel Xeon).", "basin hopping on the learned potentials PET-MAD-XS and PET-MAD-S (1.6), 2 runs (146 atoms): 5,616 to 7,895 s each on 16 vCPUs (AMD EPYC).", "random changes to structures, with no calculation: 9 s on 4 vCPUs (AMD EPYC).", "relaxations with a learned potential, and not DFT, 5 runs (146 atoms): 1 to 56 s each on one shared H100.", "r²SCAN+rVV10 relaxations of a coverage's candidates in our DFT code, with other functionals' single points, 3 runs (146 atoms): 698 to 4,273 s each on 16 vCPUs (AMD EPYC 9755, Intel Xeon 6975P-C).", "r²SCAN+rVV10 relaxations of the surfaces that products leave behind, in our DFT code, with other functionals' single points (143 atoms): 2,441 s on 16 vCPUs (AMD EPYC 9755).", "HSE06 single points in our DFT code, from r²SCAN+rVV10's states (146 atoms): 80 s on one H100."]}